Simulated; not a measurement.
{"formula": "K4Pa3USe8", "space_group": "R-3m", "property": "electric field gradients and quadrupole couplings", "method": {"name": "r²SCAN+rVV10", "program": "dft", "known_error": "In our tests on 74 crystals, none a known magnet or with a U, 83 quadrupole couplings lay typically 10% from the measured ones, but small ones can be far off, and in four salts with nearly degenerate d orbitals Fe's Mössbauer splittings were mostly 1.6 to 3 times too large."}, "notes": ["The gradients are for atoms at rest. Vzz is the tensor's principal value of largest size. A coupling is the size of eQVzz/h, for the isotope's tabulated quadrupole moment Q (Stone, IAEA, INDC(NDS)-0833, 2021). A site's number counts its element's sites in the structure's order.", "Spin–orbit coupling is left out, which can move the gradients at and beside Pa and U. In our tests it moved some heavy elements' by next to nothing, and Bi's in Bi₂Se₃ by over half.", "The gradients are those of the magnetic state, whose order, uneven filling of the orbitals or slight distortion can give a site a gradient or an asymmetry that the structure's symmetry forbids. Where it makes a site's atoms differ, the largest is given. An NQR line leaves out the hyperfine field of that order, which would split it.", "The remaining notes are on the crystal's structure and ground state.", "Few compounds of Pa have been made, so a missing competing phase is likelier than usual.", "A partly filled 5f shell has several states in r²SCAN, and a calculation can end in one that is up to 0.1 eV per atom above the lowest, with another gap and another ranking of the magnetic orders.", "The ground state's moments on protactinium and uranium are the spins alone, without the orbital moments that spin–orbit coupling brings. The real moments on protactinium and uranium, and their order, may be quite different, or they may vanish.", "r²SCAN puts the filled 5f levels of protactinium and uranium too high and the empty ones too low, which can close a gap.", "r²SCAN+rVV10 can give a metal moments that are too large, or that the real one lacks, and can choose the wrong order."], "caution": "Some of these results are doubtful; see the notes after them.", "structure": {"cell": {"a": 8.33, "c": 23.249}, "sites": [["K", "3a", 0, 0, 0], ["K", "9e", 0.5, 0, 0], ["Pa", "9d", 0.5, 0, 0.5], ["U", "3b", 0, 0, 0.5], ["Se", "6c", 0, 0, 0.2392], ["Se", "18h", 0.1657, 0.8343, 0.0945]], "relaxed_in": "r²SCAN+rVV10", "starting_structure": "a calculated one from the Alexandria database"}, "values": {"sites": {"K1": {"Vzz_1e21_V_per_m2": -1.51, "asymmetry": 0.0, "Vzz_axis": "along c", "isotope": "39K", "quadrupole_coupling_size_MHz": 2.2, "highest_NQR_line_MHz": 1.1}, "K2": {"Vzz_1e21_V_per_m2": -1.39, "asymmetry": 0.11, "Vzz_axis": "along c", "isotope": "39K", "quadrupole_coupling_size_MHz": 2.03, "highest_NQR_line_MHz": 1.02}, "Pa": {"Vzz_1e21_V_per_m2": null}, "U": {"Vzz_1e21_V_per_m2": null}, "Se1": {"Vzz_1e21_V_per_m2": -0.43, "asymmetry": 0.0}, "Se2": {"Vzz_1e21_V_per_m2": -1.21, "asymmetry": 0.63}}}, "ground_state": {"method": "r²SCAN+rVV10", "program": "dft", "energy_above_hull_meV_per_atom": 19, "magnetic_order": "antiferromagnetic"}, "notes_on_the_results": {"notes": ["In 10²¹ V/m², Vzz comes out as −10.2 (asymmetry 0.08) at Pa and +4.14 (asymmetry 0.00) at U. That isn't given as a value, since the f shell may be partly filled, and this calculation can't be relied on for which of its orbitals are filled.", "At Se1 and Se2, a coarser mesh of k-points may change the gradient by up to a quarter, or by 0.04 × 10²¹ V/m² where it is small.", "The remaining notes are on the crystal's structure and ground state.", "Spin–orbit coupling takes the ground state's density of states at the Fermi level from 0.37 to 0.54 per eV per atom. So large a change may come from a sharp peak, and is then unreliable."]}, "run_times": {"this_property": ["r²SCAN+rVV10 single point with electric field gradients, 2 runs (32 atoms, spin-polarised): 4.4 min (64 k-points) and 14 min (196 k-points) on 16 vCPUs (Intel Xeon)."]}}